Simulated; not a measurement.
{"material": "Sc₃CoC₄ on GaN(10-10)", "family": "contacts to nitride semiconductors", "design": {"semiconductor": "GaN", "face": "(10-10)", "contact": "Sc3CoC4"}, "name": "Sc₃CoC₄ on GaN(10-10)", "semiconductor": "GaN", "semiconductor_face": "(10-10)", "contact": "Sc3CoC4", "contact_structure": "relaxed from COD 4109719", "contact_space_group": "Immm", "spin": "none, so any magnetic order is left out", "terminating_element": null, "segregated_element": null, "method": "Periodic cells of alternating semiconductor and contact, each with two interfaces and its own orientation of the contact, which takes the strain. The learned potential PET-MAD chose each cell's endings and arrangement. Our DFT code then relaxed all but the semiconductor's middle in r²SCAN (PAW, 480 eV). A barrier joins r²SCAN's Fermi level to the bulk's HSE06 band edges through the electrostatic potential in that middle, with spin–orbit coupling in the valence edge. It and the interface energy are means of the cell's two interfaces. The interface energy is against the bulk semiconductor and the strained contact, whose strain energy is the learned potential's, at the chemical potentials given, which are in the middle of any range that is left free, and against the pure element for any added atoms. That with no reservoir has each cell at the potentials that favour it least, of those that the two crystals allow. A relaxation has settled once its forces are under 0.12 eV/Å and the next step promises under 0.03 eV, or once they are under 0.35 eV/Å and two steps have gained under 0.03 eV.", "check_against_measurements": {"summary": "This method failed its comparison with measurements on such contacts. Against published electron barriers of 13 contacts on GaN and AlN, it was 1.16 eV off (root mean square), though studies of n-type and p-type layers differ by more than that among themselves. Within one study, the difference between two contacts was 1.00 eV off, which is worse than the 0.42 eV of predicting none. AlGaN₂, BN, most compounds and interface energies are unchecked. That comparison came before the search was made to favour stoichiometric faces, and a rerun of most of its cases was still worse than predicting none. The calculated gaps of GaN and AlN are 3.15 and 5.61 eV, against a measured 3.43 (Liu et al., MRS Proceedings) and 6.02 (Physical Review B 82, 075208, 2010). So these values are this method's, and aren't known to be a real contact's.", "properties": {}}, "notes": ["every interface is clean and at 0 K; the search lets the outer 3 to 4 Å of each crystal mix, which for a reactive metal can take up most or all of the contact, as that may be only 11 Å thick", "the search is short and can miss the lowest arrangement, and the barriers have no image lowering or band bending", "the k-mesh is shifted to leave out the zone's centre, so states at a band's very edge aren't sampled; a negative barrier means that the Fermi level lies in the band, and its size is rough", "VASP supplied the band edges' small steps from the k-mesh to the true extrema, and the spin–orbit shift", "in choosing the cells, any more or less N than a stoichiometric face has was priced at whichever end of the semiconductor's range of chemical potentials favours it least"], "caution": "Some of these results are doubtful; see the notes after them.", "electron_barrier_eV": 0.97, "hole_barrier_eV": 2.18, "hse06_band_gap_eV": 3.15, "interface_energy_J_per_m2": 0.73, "interface_energy_with_no_reservoir_J_per_m2": 1.91, "values_are": "means over the cells", "cells_without_a_result": 0, "barrier_standard_error_eV": 0.16, "barrier_standard_error_is": "from the 0.27 eV by which such a contact's cells usually scatter", "chemical_potentials_against_the_elements_eV": {"Ga": -0.65, "N": -0.65, "Sc": -0.54, "Co": -1.63, "C": -0.41}, "cells": [{"contact_face": "(011)", "contact_strains_percent": [0.9, 0.6], "area_angstrom2": 66.2, "formula": "C43Co9Ga63N64Sc37", "electron_barrier_eV": 0.98, "hole_barrier_eV": 2.18, "interface_energy_J_per_m2": 1.11, "rough_electron_barriers_at_the_semiconductors_upper_and_lower_faces_from_the_field_in_its_middle_eV": [0.67, 1.28], "k_mesh": [4, 4, 1], "largest_force_eV_per_angstrom": 0.162, "relaxation_settled": false, "thickest_mixed_layer_angstrom": 0.0, "contact_atoms": 89, "contact_atoms_over_3.6_angstrom_from_the_semiconductors": 64, "structure_from_the_learned_potential": {"lattice_angstrom": [[6.377, 5.194, 0.0], [-6.377, 5.194, 0.0], [3.383, -0.149, 38.272]], "species": ["Co", "Co", "Co", "Sc", "Sc", "Sc", "C", "C", "C", "C", "C", "C", "C", "C", "Sc", "Sc", "C", "Sc", "Sc", "Sc", "Sc", "N", "N", "Ga", "N", "Ga", "Ga", "N", "N", "N", "Ga", "N", "Ga", "N", "Ga", "Ga", "Ga", "N", "Ga", "Ga", "N", "Ga", "N", "N", "N", "N", "N", "N", "Ga", "Ga", "Ga", "Ga", "Ga", "N", "Ga", "N", "Ga", "N", "Ga", "N", "Ga", "N", "Ga", "N", "Ga", "N", "Ga", "N", "Ga", "N", "Ga", "N", "Ga", "N", "Ga", "N", "Ga", "N", "Ga", "N", "Ga", "N", "Ga", "N", "Ga", "N", "Ga", "N", "Ga", "N", "Ga", "N", "Ga", "N", "Ga", "N", "Ga", "N", "Ga", "N", "Ga", "N", "Ga", "N", "Ga", "N", "Ga", "N", "Ga", "N", "Ga", "N", "Ga", "N", "Ga", "N", "Ga", "Ga", "Ga", "Ga", "N", "N", "N", "N", "N", "Ga", "Ga", "N", "Ga", "N", "N", "Ga", "Ga", "N", "Ga", "N", "N", "Ga", "Ga", "N", "N", "Ga", "Ga", "N", "Ga", "N", "Ga", "N", "Sc", "Sc", "Sc", "Sc", "C", "Sc", "C", "C", "C", "Sc", "C", "C", "Sc", "C", "C", "C", "C", "Sc", "Sc", "Sc", "Co", "Co", "Co", "Sc", "Sc", "Sc", "C", "C", "C", "C", "C", "C", "Sc", "Sc", "Sc", "C", "C", "C", "C", "C", "C", "Sc", "Sc", "Sc", "Co", "Co", "Co", "Sc", "Sc", "Sc", "C", "C", "C", "C", "C", "C", "Sc", "Sc", "Sc", "C", "C", "C", "C", "C", "C", "Sc", "Sc", "Sc"], "cartesian_positions_angstrom": [[-3.194, 3.448, -14.847], [-3.28, 6.868, -14.82], [3.018, 5.197, -14.655], [-1.153, 5.209, -13.995], [-1.44, 8.735, -14.001], [-1.24, 1.583, -13.95], [1.575, 8.624, -13.971], [1.309, 1.588, -13.959], [1.261, 5.173, -13.725], [0.607, 8.292, -13.168], [-2.291, 3.438, -13.073], [-2.393, 6.922, -13.022], [3.916, 5.204, -12.776], [0.735, 1.834, -12.765], [-3.759, 5.19, -12.665], [2.526, 7.002, -12.443], [0.768, 5.309, -12.394], [2.472, 3.352, -12.347], [-0.555, 3.369, -11.715], [-0.684, 7.13, -11.659], [4.767, 5.181, -10.577], [1.617, 8.343, -10.215], [1.579, 3.253, -10.202], [1.53, 5.186, -10.182], [-1.557, 8.338, -10.156], [-4.819, 5.096, -10.065], [-1.694, 5.108, -9.895], [-1.538, 3.192, -9.922], [3.149, 5.81, -9.321], [-0.034, 5.871, -9.247], [-3.192, 7.799, -9.246], [0.002, 0.599, -9.224], [3.168, 7.746, -9.191], [-3.264, 5.829, -9.147], [0.045, 7.854, -9.116], [0.1, 2.524, -9.097], [3.189, 5.182, -7.423], [3.188, 3.226, -7.397], [-0.018, 10.391, -7.351], [0.01, 5.186, -7.333], [-3.201, 3.219, -7.354], [-3.218, 5.171, -7.285], [0.03, 3.234, -7.32], [0.011, 8.436, -7.314], [1.608, 5.826, -6.463], [4.761, 5.832, -6.467], [-1.594, 5.829, -6.447], [-4.804, 5.837, -6.419], [-1.607, 7.79, -6.437], [-1.597, 2.593, -6.434], [1.621, 2.597, -6.41], [1.605, 7.778, -6.408], [1.599, 5.195, -4.593], [1.6, 3.244, -4.595], [-1.592, 5.192, -4.583], [-1.594, 3.237, -4.607], [4.778, 5.196, -4.599], [-1.597, 8.432, -4.611], [-4.788, 5.191, -4.575], [1.595, 8.431, -4.593], [0.0, 2.599, -3.682], [0.0, 0.642, -3.682], [-3.188, 2.599, -3.682], [3.188, 5.836, -3.682], [3.188, 2.599, -3.682], [-3.188, 5.836, -3.682], [0.0, 7.792, -3.682], [0.0, 5.836, -3.682], [3.188, 5.196, -1.841], [3.188, 3.239, -1.841], [0.0, 5.196, -1.841], [0.0, 3.239, -1.841], [0.0, 0.002, -1.841], [0.0, 8.433, -1.841], [-3.188, 5.196, -1.841], [-3.188, 3.239, -1.841], [1.594, 2.599, -0.92], [-4.783, 5.836, -0.92], [-1.594, 2.599, -0.92], [4.783, 5.836, -0.92], [-1.594, 7.792, -0.92], [-1.594, 5.836, -0.92], [1.594, 7.792, -0.92], [1.594, 5.836, -0.92], [4.783, 5.196, 0.92], [-1.594, 8.433, 0.92], [1.594, 5.196, 0.92], [1.594, 3.239, 0.92], [-4.783, 5.196, 0.92], [1.594, 8.433, 0.92], [-1.594, 5.196, 0.92], [-1.594, 3.239, 0.92], [3.188, 2.599, 1.841], [-3.188, 5.836, 1.841], [0.0, 2.599, 1.841], [0.0, 0.642, 1.841], [0.0, 7.792, 1.841], [0.0, 5.836, 1.841], [-3.188, 2.599, 1.841], [3.188, 5.836, 1.841], [0.0, 0.002, 3.682], [0.0, 8.433, 3.682], [3.188, 5.196, 3.682], [3.188, 3.239, 3.682], [-3.188, 5.196, 3.682], [-3.188, 3.239, 3.682], [0.0, 5.196, 3.682], [0.0, 3.239, 3.682], [-1.594, 7.797, 4.582], [-1.586, 5.84, 4.592], [1.589, 2.608, 4.597], [-4.792, 5.847, 4.581], [1.593, 7.783, 4.576], [1.598, 5.829, 4.622], [-1.585, 2.595, 4.594], [4.778, 5.834, 4.623], [-4.818, 5.194, 6.38], [-1.562, 5.189, 6.401], [4.77, 5.199, 6.458], [1.608, 5.192, 6.459], [1.592, 8.428, 6.427], [-1.586, 8.436, 6.436], [-1.57, 3.234, 6.464], [1.576, 3.243, 6.47], [-3.202, 5.881, 7.21], [3.193, 7.736, 7.297], [-3.187, 7.837, 7.335], [0.002, 0.667, 7.363], [0.004, 7.766, 7.324], [0.012, 5.804, 7.388], [3.186, 5.798, 7.445], [0.006, 2.617, 7.432], [-3.203, 5.152, 8.911], [-3.163, 3.224, 9.102], [6.326, 5.222, 9.162], [-0.019, 8.464, 9.159], [3.192, 3.25, 9.223], [0.027, 5.192, 9.247], [3.171, 5.223, 9.368], [0.046, 3.207, 9.434], [-1.654, 5.842, 9.962], [-1.586, 7.774, 10.037], [1.637, 7.961, 10.116], [-4.718, 5.692, 10.144], [1.733, 2.467, 10.192], [4.825, 5.769, 10.284], [-1.726, 2.537, 10.273], [1.528, 5.91, 10.292], [-2.947, 5.251, 11.485], [-6.021, 4.974, 12.016], [0.622, 6.617, 12.148], [0.052, 3.388, 12.193], [2.294, 2.697, 12.216], [3.727, 5.109, 13.118], [-1.066, 5.116, 13.173], [-0.849, 8.804, 13.252], [-0.897, 1.688, 13.331], [-2.735, 3.162, 13.386], [2.051, 3.354, 13.418], [-4.163, 5.04, 13.534], [-2.517, 6.899, 13.574], [2.14, 6.682, 13.678], [-1.395, 8.588, 14.542], [-1.44, 5.007, 14.573], [-1.455, 1.471, 14.59], [1.027, 1.509, 14.576], [0.992, 8.517, 14.624], [0.935, 5.02, 14.661], [3.066, 3.386, 15.39], [-3.302, 5.016, 15.418], [3.063, 6.669, 15.458], [-1.169, 6.772, 16.196], [-1.185, 3.284, 16.136], [5.209, 5.034, 16.175], [1.195, 6.744, 16.285], [1.206, 3.288, 16.236], [-5.17, 5.032, 16.271], [3.97, 6.741, 17.278], [-2.406, 8.493, 17.236], [-2.407, 5.016, 17.245], [-4.034, 6.756, 17.414], [2.339, 8.483, 17.431], [2.326, 5.019, 17.478], [0.696, 3.281, 17.584], [-5.669, 5.024, 17.63], [0.694, 6.754, 17.637], [3.482, 3.293, 18.599], [-2.899, 5.019, 18.607], [3.478, 6.752, 18.629], [-0.528, 8.496, 18.699], [-0.533, 5.009, 18.684], [-0.524, 1.552, 18.696], [1.596, 6.765, 19.462], [1.603, 3.272, 19.444], [-4.778, 5.026, 19.459], [-2.657, 6.758, 20.212], [-2.66, 3.283, 20.223], [3.724, 5.019, 20.247], [-0.289, 6.759, 20.283], [-0.276, 3.282, 20.266], [6.058, 5.025, 20.335], [2.491, 6.765, 21.297], [2.511, 3.272, 21.282], [-3.892, 5.02, 21.284], [0.836, 1.531, 21.48], [0.815, 8.504, 21.463], [0.861, 5.02, 21.438], [-0.784, 3.275, 21.619], [5.554, 5.026, 21.718], [-0.795, 6.73, 21.638], [2.027, 3.29, 22.626], [-4.378, 5.016, 22.644], [1.981, 6.763, 22.636], [-1.998, 8.489, 22.837], [-1.988, 5.021, 22.706], [4.36, 6.748, 22.812]]}, "structure_relaxed_in_r2scan": {"lattice_angstrom": [[6.377, 5.194, 0.0], [-6.377, 5.194, 0.0], [3.382, -0.522, 38.335]], "species": ["Co", "Co", "Co", "Sc", "Sc", "Sc", "C", "C", "C", "C", "C", "C", "C", "C", "Sc", "Sc", "C", "Sc", "Sc", "Sc", "Sc", "N", "N", "Ga", "N", "Ga", "Ga", "N", "N", "N", "Ga", "N", "Ga", "N", "Ga", "Ga", "Ga", "N", "Ga", "Ga", "N", "Ga", "N", "N", "N", "N", "N", "N", "Ga", "Ga", "Ga", "Ga", "Ga", "N", "Ga", "N", "Ga", "N", "Ga", "N", "Ga", "N", "Ga", "N", "Ga", "N", "Ga", "N", "Ga", "N", "Ga", "N", "Ga", "N", "Ga", "N", "Ga", "N", "Ga", "N", "Ga", "N", "Ga", "N", "Ga", "N", "Ga", "N", "Ga", "N", "Ga", "N", "Ga", "N", "Ga", "N", "Ga", "N", "Ga", "N", "Ga", "N", "Ga", "N", "Ga", "N", "Ga", "N", "Ga", "N", "Ga", "N", "Ga", "N", "Ga", "N", "Ga", "Ga", "Ga", "Ga", "N", "N", "N", "N", "N", "Ga", "Ga", "N", "Ga", "N", "N", "Ga", "Ga", "N", "Ga", "N", "N", "Ga", "Ga", "N", "N", "Ga", "Ga", "N", "Ga", "N", "Ga", "N", "Sc", "Sc", "Sc", "Sc", "C", "Sc", "C", "C", "C", "Sc", "C", "C", "Sc", "C", "C", "C", "C", "Sc", "Sc", "Sc", "Co", "Co", "Co", "Sc", "Sc", "Sc", "C", "C", "C", "C", "C", "C", "Sc", "Sc", "Sc", "C", "C", "C", "C", "C", "C", "Sc", "Sc", "Sc", "Co", "Co", "Co", "Sc", "Sc", "Sc", "C", "C", "C", "C", "C", "C", "Sc", "Sc", "Sc", "C", "C", "C", "C", "C", "C", "Sc", "Sc", "Sc"], "cartesian_positions_angstrom": [[-3.119, 3.64, -14.929], [-3.117, 7.131, -14.936], [3.155, 5.459, -14.737], [-1.044, 5.417, -14.11], [-1.311, 9.003, -14.015], [-1.289, 1.838, -14.008], [1.701, 8.847, -13.972], [1.726, 1.966, -13.98], [1.41, 5.408, -13.877], [0.716, 8.587, -13.175], [-2.241, 3.643, -13.117], [-2.257, 7.194, -13.099], [3.992, 5.437, -12.772], [0.758, 2.237, -13.171], [-3.537, 5.416, -12.664], [2.596, 7.238, -12.323], [0.816, 5.54, -12.631], [2.631, 3.614, -12.353], [-0.555, 3.63, -11.739], [-0.631, 7.214, -11.671], [4.819, 5.275, -10.512], [1.603, 8.251, -10.245], [1.573, 3.323, -10.285], [1.541, 5.246, -10.034], [-1.562, 8.411, -10.159], [-4.809, 5.157, -10.28], [-1.762, 5.224, -10.063], [-1.558, 3.164, -10.016], [3.188, 5.827, -9.253], [-0.053, 5.886, -9.178], [-3.197, 7.802, -9.271], [0.038, 0.61, -9.203], [3.17, 7.784, -9.19], [-3.282, 5.85, -9.112], [0.05, 7.869, -9.113], [0.075, 2.54, -9.158], [3.204, 5.193, -7.395], [3.181, 3.244, -7.396], [0.004, 10.408, -7.37], [-0.011, 5.198, -7.344], [-3.199, 3.243, -7.346], [-3.221, 5.2, -7.319], [0.028, 3.242, -7.346], [0.012, 8.456, -7.303], [1.604, 5.83, -6.446], [4.778, 5.843, -6.448], [-1.599, 5.839, -6.426], [-4.801, 5.847, -6.4], [-1.609, 7.796, -6.45], [-1.593, 2.603, -6.452], [1.612, 2.602, -6.43], [1.606, 7.785, -6.418], [1.598, 5.195, -4.604], [1.599, 3.242, -4.591], [-1.594, 5.194, -4.596], [-1.592, 3.237, -4.602], [4.781, 5.198, -4.61], [-1.598, 8.434, -4.604], [-4.787, 5.192, -4.588], [1.595, 8.43, -4.584], [0.0, 2.599, -3.682], [0.0, 0.642, -3.682], [-3.188, 2.599, -3.682], [3.188, 5.836, -3.682], [3.188, 2.599, -3.682], [-3.188, 5.836, -3.682], [0.0, 7.792, -3.682], [0.0, 5.836, -3.682], [3.188, 5.196, -1.841], [3.188, 3.239, -1.841], [0.0, 5.196, -1.841], [0.0, 3.239, -1.841], [0.0, 0.002, -1.841], [0.0, 8.433, -1.841], [-3.188, 5.196, -1.841], [-3.188, 3.239, -1.841], [1.594, 2.599, -0.92], [-4.783, 5.836, -0.92], [-1.594, 2.599, -0.92], [4.783, 5.836, -0.92], [-1.594, 7.792, -0.92], [-1.594, 5.836, -0.92], [1.594, 7.792, -0.92], [1.594, 5.836, -0.92], [4.783, 5.196, 0.92], [-1.594, 8.433, 0.92], [1.594, 5.196, 0.92], [1.594, 3.239, 0.92], [-4.783, 5.196, 0.92], [1.594, 8.433, 0.92], [-1.594, 5.196, 0.92], [-1.594, 3.239, 0.92], [3.188, 2.599, 1.841], [-3.188, 5.836, 1.841], [0.0, 2.599, 1.841], [0.0, 0.642, 1.841], [0.0, 7.792, 1.841], [0.0, 5.836, 1.841], [-3.188, 2.599, 1.841], [3.188, 5.836, 1.841], [0.0, 0.002, 3.682], [0.0, 8.433, 3.682], [3.188, 5.196, 3.682], [3.188, 3.239, 3.682], [-3.188, 5.196, 3.682], [-3.188, 3.239, 3.682], [0.0, 5.196, 3.682], [0.0, 3.239, 3.682], [-1.593, 7.799, 4.592], [-1.586, 5.842, 4.58], [1.587, 2.61, 4.61], [-4.793, 5.848, 4.57], [1.594, 7.785, 4.592], [1.597, 5.831, 4.612], [-1.585, 2.597, 4.61], [4.779, 5.837, 4.613], [-4.824, 5.194, 6.38], [-1.559, 5.188, 6.4], [4.768, 5.205, 6.461], [1.603, 5.198, 6.463], [1.594, 8.43, 6.432], [-1.581, 8.442, 6.426], [-1.568, 3.234, 6.467], [1.575, 3.248, 6.464], [-3.202, 5.89, 7.179], [3.197, 7.754, 7.335], [-3.181, 7.843, 7.329], [0.001, 0.664, 7.355], [0.002, 7.768, 7.348], [0.004, 5.808, 7.377], [3.183, 5.814, 7.426], [0.01, 2.612, 7.457], [-3.215, 5.196, 8.894], [-3.155, 3.265, 9.129], [6.313, 5.205, 9.17], [-0.022, 8.449, 9.159], [3.207, 3.235, 9.195], [0.017, 5.171, 9.253], [3.159, 5.209, 9.357], [0.062, 3.179, 9.418], [-1.669, 5.835, 9.96], [-1.586, 7.754, 10.074], [1.634, 7.962, 10.145], [-4.723, 5.67, 10.12], [1.774, 2.43, 10.176], [4.802, 5.746, 10.246], [-1.725, 2.497, 10.313], [1.53, 5.882, 10.248], [-2.891, 4.908, 11.392], [-5.863, 4.855, 12.018], [0.706, 6.536, 12.137], [0.116, 3.276, 12.174], [2.41, 2.676, 12.161], [3.867, 4.964, 13.097], [-0.935, 5.015, 13.129], [-0.709, 8.658, 13.205], [-0.755, 1.561, 13.311], [-2.602, 2.988, 13.372], [2.147, 3.248, 13.383], [-4.051, 4.927, 13.473], [-2.443, 6.783, 13.453], [2.262, 6.553, 13.616], [-1.241, 8.411, 14.494], [-1.327, 4.9, 14.515], [-1.302, 1.352, 14.58], [1.133, 1.39, 14.578], [1.128, 8.385, 14.597], [1.071, 4.913, 14.634], [3.182, 3.253, 15.355], [-3.16, 4.896, 15.374], [3.197, 6.515, 15.421], [-1.045, 6.657, 16.14], [-1.042, 3.154, 16.101], [5.34, 4.894, 16.132], [1.314, 6.6, 16.246], [1.326, 3.15, 16.209], [-5.035, 4.888, 16.225], [4.114, 6.604, 17.256], [-2.286, 8.374, 17.21], [-2.265, 4.874, 17.217], [-3.906, 6.621, 17.379], [2.477, 8.336, 17.386], [2.451, 4.901, 17.454], [0.837, 3.161, 17.571], [-5.528, 4.883, 17.587], [0.826, 6.646, 17.604], [3.599, 3.155, 18.572], [-2.771, 4.894, 18.571], [3.611, 6.616, 18.605], [-0.387, 8.366, 18.667], [-0.403, 4.886, 18.648], [-0.387, 1.421, 18.657], [1.726, 6.648, 19.435], [1.736, 3.143, 19.417], [-4.633, 4.89, 19.422], [-2.515, 6.623, 20.18], [-2.522, 3.153, 20.184], [3.86, 4.892, 20.222], [-0.149, 6.629, 20.26], [-0.157, 3.144, 20.253], [6.199, 4.893, 20.305], [2.627, 6.65, 21.268], [2.637, 3.141, 21.259], [-3.724, 4.9, 21.281], [0.99, 1.396, 21.437], [0.989, 8.396, 21.457], [1.013, 4.878, 21.41], [-0.658, 3.165, 21.605], [5.695, 4.894, 21.684], [-0.65, 6.604, 21.609], [2.154, 3.133, 22.61], [-4.197, 4.881, 22.652], [2.138, 6.634, 22.622], [-1.87, 8.378, 22.794], [-1.833, 4.883, 22.708], [4.489, 6.611, 22.792]]}}, {"contact_face": "(011)", "contact_strains_percent": [5.6, -3.8], "area_angstrom2": 66.2, "formula": "C44Co9Ga62N64Sc36", "electron_barrier_eV": 0.97, "hole_barrier_eV": 2.18, "interface_energy_J_per_m2": 0.92, "k_mesh": [4, 4, 1], "largest_force_eV_per_angstrom": 0.118, "relaxation_settled": true, "thickest_mixed_layer_angstrom": 0.0, "contact_atoms": 89, "contact_atoms_over_3.6_angstrom_from_the_semiconductors": 64, "structure_from_the_learned_potential": {"lattice_angstrom": [[-6.377, 0.0, 0.0], [-3.188, -10.388, 0.0], [3.665, 4.427, 37.98]], "species": ["Co", "Co", "Co", "Sc", "Sc", "C", "Sc", "C", "C", "C", "C", "C", "C", "Sc", "C", "Sc", "C", "Sc", "C", "Sc", "Sc", "Sc", "N", "Ga", "N", "N", "N", "Ga", "Ga", "N", "Ga", "N", "Ga", "N", "Ga", "N", "Ga", "Ga", "N", "Ga", "N", "N", "Ga", "Ga", "N", "N", "N", "N", "N", "Ga", "Ga", "Ga", "Ga", "Ga", "N", "Ga", "N", "Ga", "N", "Ga", "N", "Ga", "N", "Ga", "N", "Ga", "N", "Ga", "N", "Ga", "N", "Ga", "N", "Ga", "N", "Ga", "N", "Ga", "N", "Ga", "N", "Ga", "N", "Ga", "N", "Ga", "N", "Ga", "N", "Ga", "N", "Ga", "N", "Ga", "N", "Ga", "N", "Ga", "N", "Ga", "N", "Ga", "N", "Ga", "N", "Ga", "N", "Ga", "N", "Ga", "N", "Ga", "N", "Ga", "N", "Ga", "N", "Ga", "Ga", "Ga", "N", "Ga", "N", "N", "N", "Ga", "Ga", "Ga", "Ga", "N", "N", "N", "N", "Ga", "N", "N", "N", "N", "Ga", "Ga", "Ga", "Ga", "Ga", "N", "N", "N", "N", "Ga", "Sc", "Sc", "Sc", "C", "Sc", "Sc", "C", "Sc", "C", "C", "C", "C", "C", "C", "C", "Sc", "C", "Sc", "Sc", "Co", "Co", "Co", "Sc", "Sc", "Sc", "C", "C", "C", "C", "C", "C", "Sc", "Sc", "Sc", "C", "C", "C", "C", "C", "C", "Sc", "Sc", "Sc", "Co", "Co", "Co", "Sc", "Sc", "Sc", "C", "C", "C", "C", "C", "C", "Sc", "Sc", "Sc", "C", "C", "C", "C", "C", "C", "Sc", "Sc", "Sc"], "cartesian_positions_angstrom": [[-2.282, -7.312, -15.063], [-4.398, -0.364, -14.987], [-3.307, -3.89, -14.846], [-6.259, -8.492, -14.256], [-2.01, -1.575, -14.176], [-3.964, -7.815, -14.216], [-7.219, -5.078, -14.079], [-6.175, -0.746, -14.122], [-4.993, -4.463, -13.855], [-3.818, -0.178, -13.29], [-7.836, -7.149, -13.311], [-2.448, -3.608, -13.135], [-4.575, -7.742, -13.001], [-8.889, -9.036, -12.857], [-6.418, -1.527, -13.041], [-3.332, -5.816, -12.779], [-5.447, -4.633, -12.453], [-4.365, -2.543, -12.365], [-6.83, -10.233, -12.036], [-0.886, -3.117, -11.764], [-6.329, -6.96, -11.72], [-1.709, 0.01, -10.429], [-4.759, -2.034, -10.193], [-4.682, -0.09, -10.117], [-4.863, -7.107, -10.062], [-7.906, -7.175, -10.098], [-1.579, -2.008, -10.104], [-1.64, -5.276, -9.989], [-4.803, -5.159, -10.123], [-3.149, -9.753, -9.396], [-3.199, -7.79, -9.291], [-6.396, -4.506, -9.238], [-3.172, -2.608, -9.201], [-6.371, -9.769, -9.126], [-6.336, -2.535, -9.146], [-3.228, -4.567, -9.193], [-6.384, -7.832, -9.048], [-6.371, 0.025, -7.414], [-3.188, -7.186, -7.397], [-3.182, -0.027, -7.315], [-3.191, -1.98, -7.363], [-6.364, -1.936, -7.343], [-6.378, -5.196, -7.329], [-3.208, -5.233, -7.323], [-6.381, -7.14, -7.282], [-7.981, -9.757, -6.448], [-4.764, -9.754, -6.455], [-1.604, -4.555, -6.454], [-4.79, -4.554, -6.439], [-1.594, -2.595, -6.435], [-7.99, -7.802, -6.418], [-4.765, -7.799, -6.422], [-4.774, -2.595, -6.421], [-1.595, -5.194, -4.588], [-7.977, -7.149, -4.6], [-4.784, -5.197, -4.58], [-4.778, -7.15, -4.601], [-7.976, -10.388, -4.59], [-4.782, -1.955, -4.601], [-4.775, -10.388, -4.592], [-1.594, -1.957, -4.609], [-3.188, -7.789, -3.682], [-3.188, -9.746, -3.682], [-6.377, -7.789, -3.682], [-6.377, -9.746, -3.682], [-6.377, -2.595, -3.682], [-6.377, -4.552, -3.682], [-3.188, -2.595, -3.682], [-3.188, -4.552, -3.682], [-6.377, -5.192, -1.841], [-6.377, -7.148, -1.841], [-3.188, -5.192, -1.841], [-3.188, -7.148, -1.841], [-6.377, -10.386, -1.841], [-3.188, -1.955, -1.841], [-3.188, -10.386, -1.841], [-6.377, -1.955, -1.841], [-7.971, -7.789, -0.92], [-7.971, -9.746, -0.92], [-4.783, -7.789, -0.92], [-4.783, -9.746, -0.92], [-4.783, -2.595, -0.92], [-4.783, -4.552, -0.92], [-1.594, -2.595, -0.92], [-1.594, -4.552, -0.92], [-4.783, -5.192, 0.92], [-4.783, -7.148, 0.92], [-1.594, -5.192, 0.92], [-7.971, -7.148, 0.92], [-4.783, -10.386, 0.92], [-1.594, -1.955, 0.92], [-7.971, -10.386, 0.92], [-4.783, -1.955, 0.92], [-6.377, -7.789, 1.841], [-6.377, -9.746, 1.841], [-3.188, -7.789, 1.841], [-3.188, -9.746, 1.841], [-3.188, -2.595, 1.841], [-3.188, -4.552, 1.841], [-6.377, -2.595, 1.841], [-6.377, -4.552, 1.841], [-3.188, -5.192, 3.682], [-3.188, -7.148, 3.682], [-6.377, -5.192, 3.682], [-6.377, -7.148, 3.682], [-3.188, -10.386, 3.682], [-6.377, -1.955, 3.682], [-6.377, -10.386, 3.682], [-3.188, -1.955, 3.682], [-4.781, -7.786, 4.591], [-4.785, -9.739, 4.594], [-7.973, -7.788, 4.598], [-7.973, -9.742, 4.606], [-1.587, -2.601, 4.578], [-1.587, -4.558, 4.608], [-4.791, -2.596, 4.581], [-4.784, -4.553, 4.614], [-4.797, 0.009, 6.427], [-1.602, -0.003, 6.405], [-7.929, -5.198, 6.431], [-7.978, -7.153, 6.481], [-4.788, -5.191, 6.443], [-4.817, -1.952, 6.429], [-1.576, -1.96, 6.42], [-4.776, -7.143, 6.457], [-3.197, -2.586, 7.259], [-3.203, -7.786, 7.386], [-6.366, -7.788, 7.349], [-6.383, -2.617, 7.38], [-3.217, -9.739, 7.347], [-6.375, -9.736, 7.333], [-3.156, -4.546, 7.306], [-6.364, -4.573, 7.428], [-6.442, -0.055, 9.129], [-3.22, -1.952, 9.061], [-6.436, -1.98, 9.273], [-3.217, -7.114, 9.336], [-6.335, -7.135, 9.236], [-3.204, -0.015, 9.14], [-3.129, -5.102, 9.11], [-6.3, -5.15, 9.32], [-4.836, -7.938, 10.182], [-1.715, -2.593, 10.021], [-4.81, -9.85, 10.18], [-4.653, -4.578, 10.174], [-8.007, -9.787, 9.989], [-1.564, -4.526, 10.274], [-7.914, -7.782, 10.116], [-4.673, -2.532, 10.371], [-2.528, -9.597, 11.841], [-3.495, -5.881, 11.668], [-2.873, -2.22, 11.967], [-5.408, -10.178, 12.339], [-0.979, -3.951, 12.523], [-4.309, -8.076, 12.537], [-6.493, -7.093, 12.774], [-5.182, -5.201, 12.999], [-0.176, -0.881, 13.013], [-2.001, -5.666, 13.251], [-7.313, -9.208, 13.201], [-2.709, -2.257, 13.26], [-4.778, -8.349, 13.907], [-0.41, -1.708, 14.046], [-4.55, -0.885, 14.134], [-5.872, -5.045, 14.137], [-3.531, -4.351, 14.26], [-2.571, -7.704, 14.143], [-6.466, -8.949, 14.888], [-1.141, -5.486, 15.013], [-2.175, -2.123, 14.966], [-5.079, -6.706, 15.671], [-6.144, -3.207, 15.663], [-4.023, -10.122, 15.482], [-2.889, -6.007, 15.826], [-3.936, -2.565, 15.809], [-8.179, -9.529, 15.765], [-6.709, -5.292, 16.81], [-1.379, -1.813, 16.755], [-5.635, -8.736, 16.739], [-7.684, -7.481, 16.956], [-2.362, -3.999, 17.021], [-3.396, -0.508, 16.954], [-3.359, -6.198, 17.179], [-4.406, -2.709, 17.148], [-2.301, -9.645, 17.113], [-7.182, -5.436, 18.158], [-1.856, -1.942, 18.121], [-6.111, -8.882, 18.114], [-4.986, -4.782, 18.214], [0.32, -1.281, 18.192], [-3.922, -8.263, 18.197], [-2.525, -5.961, 18.991], [-3.594, -2.442, 18.964], [-7.84, -9.402, 18.989], [-6.438, -7.128, 19.767], [-1.14, -3.615, 19.734], [-2.195, -0.146, 19.775], [-4.255, -6.462, 19.837], [-5.31, -2.964, 19.788], [-3.196, -9.916, 19.865], [-1.725, -5.702, 20.793], [-2.77, -2.217, 20.781], [-7.005, -9.152, 20.862], [-2.717, -7.91, 21.004], [-3.758, -4.405, 20.949], [-4.817, -0.913, 21.02], [-4.733, -6.6, 21.199], [-5.792, -3.111, 21.124], [-3.678, -10.056, 21.248], [-2.181, -5.846, 22.136], [-3.244, -2.371, 22.132], [-7.497, -9.271, 22.217], [-6.36, -5.195, 22.252], [-1.061, -1.688, 22.311], [-5.273, -8.681, 22.47]]}, "structure_relaxed_in_r2scan": {"lattice_angstrom": [[-6.377, 0.0, 0.0], [-3.188, -10.388, 0.0], [3.717, 4.374, 38.036]], "species": ["Co", "Co", "Co", "Sc", "Sc", "C", "Sc", "C", "C", "C", "C", "C", "C", "Sc", "C", "Sc", "C", "Sc", "C", "Sc", "Sc", "Sc", "N", "Ga", "N", "N", "N", "Ga", "Ga", "N", "Ga", "N", "Ga", "N", "Ga", "N", "Ga", "Ga", "N", "Ga", "N", "N", "Ga", "Ga", "N", "N", "N", "N", "N", "Ga", "Ga", "Ga", "Ga", "Ga", "N", "Ga", "N", "Ga", "N", "Ga", "N", "Ga", "N", "Ga", "N", "Ga", "N", "Ga", "N", "Ga", "N", "Ga", "N", "Ga", "N", "Ga", "N", "Ga", "N", "Ga", "N", "Ga", "N", "Ga", "N", "Ga", "N", "Ga", "N", "Ga", "N", "Ga", "N", "Ga", "N", "Ga", "N", "Ga", "N", "Ga", "N", "Ga", "N", "Ga", "N", "Ga", "N", "Ga", "N", "Ga", "N", "Ga", "N", "Ga", "N", "Ga", "N", "Ga", "Ga", "Ga", "N", "Ga", "N", "N", "N", "Ga", "Ga", "Ga", "Ga", "N", "N", "N", "N", "Ga", "N", "N", "N", "N", "Ga", "Ga", "Ga", "Ga", "Ga", "N", "N", "N", "N", "Ga", "Sc", "Sc", "Sc", "C", "Sc", "Sc", "C", "Sc", "C", "C", "C", "C", "C", "C", "C", "Sc", "C", "Sc", "Sc", "Co", "Co", "Co", "Sc", "Sc", "Sc", "C", "C", "C", "C", "C", "C", "Sc", "Sc", "Sc", "C", "C", "C", "C", "C", "C", "Sc", "Sc", "Sc", "Co", "Co", "Co", "Sc", "Sc", "Sc", "C", "C", "C", "C", "C", "C", "Sc", "Sc", "Sc", "C", "C", "C", "C", "C", "C", "Sc", "Sc", "Sc"], "cartesian_positions_angstrom": [[-2.292, -7.262, -15.077], [-4.403, -0.301, -14.966], [-3.354, -3.834, -14.887], [-6.241, -8.417, -14.251], [-2.043, -1.544, -14.2], [-4.031, -7.784, -14.241], [-7.239, -5.012, -14.111], [-6.247, -0.658, -14.074], [-5.007, -4.356, -13.896], [-3.875, -0.106, -13.255], [-7.828, -7.049, -13.316], [-2.478, -3.556, -13.195], [-4.556, -7.722, -12.961], [-8.886, -8.88, -12.868], [-6.48, -1.452, -13.012], [-3.353, -5.78, -12.8], [-5.486, -4.572, -12.518], [-4.416, -2.504, -12.395], [-6.9, -10.153, -12.005], [-0.954, -3.107, -11.784], [-6.344, -6.868, -11.734], [-1.715, 0.035, -10.448], [-4.76, -2.018, -10.181], [-4.673, -0.075, -10.112], [-4.863, -7.097, -10.026], [-7.898, -7.185, -10.088], [-1.581, -1.963, -10.093], [-1.673, -5.252, -10.105], [-4.808, -5.144, -10.09], [-3.146, -9.744, -9.37], [-3.189, -7.772, -9.292], [-6.413, -4.502, -9.214], [-3.173, -2.597, -9.209], [-6.356, -9.76, -9.114], [-6.343, -2.535, -9.158], [-3.224, -4.553, -9.165], [-6.388, -7.816, -9.056], [-6.37, 0.033, -7.432], [-3.188, -7.172, -7.379], [-3.175, -0.02, -7.319], [-3.189, -1.967, -7.35], [-6.365, -1.925, -7.338], [-6.39, -5.186, -7.356], [-3.206, -5.219, -7.336], [-6.384, -7.13, -7.268], [-7.979, -9.748, -6.445], [-4.758, -9.744, -6.449], [-1.604, -4.547, -6.442], [-4.797, -4.549, -6.434], [-1.593, -2.591, -6.441], [-7.99, -7.794, -6.423], [-4.768, -7.788, -6.428], [-4.776, -2.592, -6.43], [-1.594, -5.193, -4.599], [-7.977, -7.147, -4.588], [-4.786, -5.194, -4.595], [-4.778, -7.148, -4.59], [-7.978, -10.387, -4.603], [-4.782, -1.954, -4.593], [-4.773, -10.386, -4.604], [-1.594, -1.955, -4.6], [-3.188, -7.789, -3.682], [-3.188, -9.746, -3.682], [-6.377, -7.789, -3.682], [-6.377, -9.746, -3.682], [-6.377, -2.595, -3.682], [-6.377, -4.552, -3.682], [-3.188, -2.595, -3.682], [-3.188, -4.552, -3.682], [-6.377, -5.192, -1.841], [-6.377, -7.148, -1.841], [-3.188, -5.192, -1.841], [-3.188, -7.148, -1.841], [-6.377, -10.386, -1.841], [-3.188, -1.955, -1.841], [-3.188, -10.386, -1.841], [-6.377, -1.955, -1.841], [-7.971, -7.789, -0.92], [-7.971, -9.746, -0.92], [-4.783, -7.789, -0.92], [-4.783, -9.746, -0.92], [-4.783, -2.595, -0.92], [-4.783, -4.552, -0.92], [-1.594, -2.595, -0.92], [-1.594, -4.552, -0.92], [-4.783, -5.192, 0.92], [-4.783, -7.148, 0.92], [-1.594, -5.192, 0.92], [-7.971, -7.148, 0.92], [-4.783, -10.386, 0.92], [-1.594, -1.955, 0.92], [-7.971, -10.386, 0.92], [-4.783, -1.955, 0.92], [-6.377, -7.789, 1.841], [-6.377, -9.746, 1.841], [-3.188, -7.789, 1.841], [-3.188, -9.746, 1.841], [-3.188, -2.595, 1.841], [-3.188, -4.552, 1.841], [-6.377, -2.595, 1.841], [-6.377, -4.552, 1.841], [-3.188, -5.192, 3.682], [-3.188, -7.148, 3.682], [-6.377, -5.192, 3.682], [-6.377, -7.148, 3.682], [-3.188, -10.386, 3.682], [-6.377, -1.955, 3.682], [-6.377, -10.386, 3.682], [-3.188, -1.955, 3.682], [-4.78, -7.788, 4.599], [-4.783, -9.742, 4.587], [-7.975, -7.789, 4.603], [-7.973, -9.744, 4.601], [-1.587, -2.6, 4.591], [-1.587, -4.555, 4.596], [-4.792, -2.596, 4.597], [-4.784, -4.552, 4.605], [-4.795, 0.01, 6.443], [-1.601, -0.001, 6.418], [-7.934, -5.195, 6.436], [-7.984, -7.15, 6.452], [-4.785, -5.193, 6.451], [-4.815, -1.949, 6.433], [-1.577, -1.955, 6.419], [-4.777, -7.145, 6.437], [-3.197, -2.59, 7.279], [-3.199, -7.781, 7.393], [-6.377, -7.784, 7.34], [-6.385, -2.615, 7.398], [-3.215, -9.738, 7.348], [-6.372, -9.734, 7.332], [-3.156, -4.543, 7.303], [-6.366, -4.564, 7.405], [-6.429, -0.05, 9.158], [-3.207, -1.945, 9.067], [-6.437, -1.982, 9.27], [-3.222, -7.113, 9.268], [-6.365, -7.132, 9.168], [-3.205, -0.006, 9.165], [-3.127, -5.115, 9.129], [-6.298, -5.158, 9.316], [-4.86, -7.913, 10.096], [-1.713, -2.617, 10.036], [-4.804, -9.826, 10.2], [-4.653, -4.56, 10.14], [-7.999, -9.817, 10.016], [-1.555, -4.54, 10.262], [-7.909, -7.708, 10.208], [-4.667, -2.539, 10.383], [-2.494, -9.554, 11.855], [-3.552, -6.004, 11.716], [-2.888, -2.221, 11.97], [-5.437, -10.184, 12.357], [-0.996, -4.057, 12.547], [-4.294, -8.032, 12.759], [-6.556, -7.094, 12.792], [-5.239, -5.2, 12.976], [-0.164, -0.887, 13.002], [-2.025, -5.732, 13.269], [-7.307, -9.215, 13.245], [-2.703, -2.269, 13.258], [-4.822, -8.441, 13.994], [-0.403, -1.687, 14.045], [-4.576, -0.854, 14.161], [-5.837, -5.031, 14.191], [-3.583, -4.381, 14.261], [-2.566, -7.746, 14.24], [-6.432, -8.964, 14.956], [-1.166, -5.512, 15.051], [-2.223, -2.142, 14.976], [-5.11, -6.67, 15.734], [-6.148, -3.222, 15.682], [-4.021, -10.136, 15.608], [-2.918, -6.02, 15.875], [-3.952, -2.593, 15.853], [-8.179, -9.547, 15.81], [-6.708, -5.311, 16.85], [-1.392, -1.822, 16.767], [-5.629, -8.744, 16.812], [-7.693, -7.504, 17.018], [-2.37, -4.012, 17.056], [-3.422, -0.523, 16.997], [-3.365, -6.188, 17.235], [-4.402, -2.703, 17.195], [-2.296, -9.653, 17.172], [-7.183, -5.443, 18.199], [-1.86, -1.95, 18.147], [-6.11, -8.899, 18.168], [-5.011, -4.786, 18.262], [0.3, -1.294, 18.221], [-3.921, -8.262, 18.242], [-2.517, -5.954, 19.032], [-3.605, -2.454, 19.003], [-7.835, -9.411, 19.029], [-6.413, -7.135, 19.825], [-1.123, -3.615, 19.777], [-2.191, -0.154, 19.812], [-4.256, -6.462, 19.896], [-5.31, -2.978, 19.836], [-3.196, -9.915, 19.899], [-1.72, -5.716, 20.828], [-2.765, -2.216, 20.815], [-7.001, -9.147, 20.897], [-2.695, -7.912, 21.039], [-3.737, -4.408, 20.995], [-4.805, -0.901, 21.057], [-4.712, -6.615, 21.274], [-5.781, -3.104, 21.176], [-3.668, -10.064, 21.271], [-2.156, -5.854, 22.174], [-3.221, -2.375, 22.17], [-7.481, -9.27, 22.251], [-6.359, -5.19, 22.3], [-1.032, -1.724, 22.329], [-5.258, -8.679, 22.463]]}}, {"contact_face": "(001)", "contact_strains_percent": [-4.1, -6.7], "area_angstrom2": 66.2, "formula": "C41Co10Ga57N59Sc41", "electron_barrier_eV": 0.97, "hole_barrier_eV": 2.19, "interface_energy_J_per_m2": 0.15, "rough_electron_barriers_at_the_semiconductors_upper_and_lower_faces_from_the_field_in_its_middle_eV": [1.06, 0.87], "k_mesh": [6, 2, 1], "largest_force_eV_per_angstrom": 0.104, "relaxation_settled": true, "thickest_mixed_layer_angstrom": 2.0, "contact_atoms": 92, "contact_atoms_over_3.6_angstrom_from_the_semiconductors": 61, "structure_from_the_learned_potential": {"lattice_angstrom": [[0.0, 5.194, 0.0], [-12.754, 0.0, 0.0], [1.816, -2.298, 36.468]], "species": ["C", "C", "C", "C", "C", "C", "C", "C", "Sc", "Sc", "Sc", "Sc", "Sc", "C", "C", "Sc", "Sc", "C", "N", "N", "Sc", "Sc", "Sc", "N", "Ga", "Ga", "Ga", "N", "N", "N", "Ga", "N", "Ga", "N", "N", "Ga", "Ga", "N", "Ga", "Ga", "N", "N", "N", "Ga", "Ga", "N", "N", "Ga", "Ga", "Ga", "N", "Ga", "N", "Ga", "N", "Ga", "N", "Ga", "N", "Ga", "N", "Ga", "N", "Ga", "N", "Ga", "N", "Ga", "N", "Ga", "N", "Ga", "N", "Ga", "N", "Ga", "N", "Ga", "N", "Ga", "N", "Ga", "N", "Ga", "N", "Ga", "N", "Ga", "N", "Ga", "N", "Ga", "N", "Ga", "N", "Ga", "N", "Ga", "N", "Ga", "N", "Ga", "N", "Ga", "N", "Ga", "N", "Ga", "N", "Ga", "N", "Ga", "N", "Ga", "Ga", "N", "N", "Ga", "N", "Ga", "N", "N", "Ga", "N", "N", "Ga", "Ga", "N", "Ga", "Sc", "Ga", "Sc", "Sc", "Ga", "Ga", "Ga", "N", "N", "N", "N", "Sc", "Sc", "Sc", "Sc", "Sc", "Sc", "Sc", "Sc", "C", "C", "C", "C", "C", "C", "C", "C", "C", "C", "Co", "Co", "Co", "Co", "Co", "Sc", "Sc", "Sc", "Sc", "Sc", "C", "C", "C", "C", "C", "C", "C", "C", "C", "C", "Sc", "Sc", "Sc", "Sc", "Sc", "Sc", "Sc", "Sc", "Sc", "Sc", "C", "C", "C", "C", "C", "C", "C", "C", "C", "C", "Co", "Co", "Co", "Co", "Co", "Sc", "Sc", "Sc", "Sc", "Sc"], "cartesian_positions_angstrom": [[-6.681, 3.233, -13.772], [-8.527, 0.269, -13.814], [-5.653, 2.147, -13.795], [-1.409, 2.467, -13.707], [-0.493, 1.386, -13.748], [-10.846, 3.036, -13.758], [-11.746, 4.168, -13.726], [-3.582, 4.719, -13.716], [-1.266, 4.653, -13.122], [-5.813, 5.19, -13.137], [-10.776, 0.842, -13.041], [-8.801, 3.451, -12.822], [-3.589, 2.56, -12.51], [-8.217, 0.586, -12.485], [-3.437, 5.174, -12.387], [-12.426, 2.806, -11.884], [-6.556, 2.362, -11.697], [-4.785, 2.943, -10.521], [-1.449, 3.097, -10.366], [-8.017, 3.103, -10.34], [-8.078, 0.041, -10.299], [-4.67, 0.067, -10.295], [-1.552, 0.056, -10.229], [-11.226, 3.247, -10.174], [-11.247, 5.224, -10.153], [-3.136, 2.601, -9.336], [-9.624, 2.6, -9.292], [-6.401, 0.645, -9.23], [-9.694, 0.662, -9.194], [-3.121, 0.637, -9.126], [-6.321, 2.594, -9.134], [-12.74, 0.656, -9.083], [-12.741, 2.593, -9.095], [-3.172, 3.22, -7.45], [-9.566, 3.235, -7.424], [-9.591, 5.197, -7.369], [-6.388, 5.211, -7.37], [-6.373, 3.249, -7.368], [-3.18, 5.182, -7.32], [-12.75, 5.196, -7.276], [-0.005, 3.245, -7.311], [-7.982, 0.64, -6.456], [-4.789, 0.632, -6.443], [-7.994, 2.598, -6.454], [-4.756, 2.589, -6.456], [-11.15, 0.64, -6.402], [-1.606, 0.634, -6.4], [-11.136, 2.593, -6.431], [-1.611, 2.585, -6.429], [-4.785, 0.0, -4.591], [-4.778, 3.235, -4.625], [-1.595, -0.004, -4.57], [-1.601, 3.236, -4.604], [-11.155, -0.002, -4.574], [-11.155, 3.238, -4.603], [-7.973, 0.003, -4.601], [-7.972, 3.237, -4.62], [-6.377, 2.599, -3.682], [-6.377, 0.642, -3.682], [-3.188, 2.599, -3.682], [-3.188, 0.642, -3.682], [0.0, 2.599, -3.682], [0.0, 0.642, -3.682], [-9.565, 2.599, -3.682], [-9.565, 0.642, -3.682], [-3.188, 0.002, -1.841], [-3.188, 3.239, -1.841], [0.0, 0.002, -1.841], [0.0, 3.239, -1.841], [-9.565, 0.002, -1.841], [-9.565, 3.239, -1.841], [-6.377, 0.002, -1.841], [-6.377, 3.239, -1.841], [-4.783, 2.599, -0.92], [-4.783, 0.642, -0.92], [-1.594, 2.599, -0.92], [-1.594, 0.642, -0.92], [-11.16, 2.599, -0.92], [-11.16, 0.642, -0.92], [-7.971, 2.599, -0.92], [-7.971, 0.642, -0.92], [-1.594, 0.002, 0.92], [-1.594, 3.239, 0.92], [-11.16, 0.002, 0.92], [-11.16, 3.239, 0.92], [-7.971, 0.002, 0.92], [-7.971, 3.239, 0.92], [-4.783, 0.002, 0.92], [-4.783, 3.239, 0.92], [-3.188, 2.599, 1.841], [-3.188, 0.642, 1.841], [0.0, 2.599, 1.841], [0.0, 0.642, 1.841], [-9.565, 2.599, 1.841], [-9.565, 0.642, 1.841], [-6.377, 2.599, 1.841], [-6.377, 0.642, 1.841], [0.0, 0.002, 3.682], [0.0, 3.239, 3.682], [-9.565, 0.002, 3.682], [-9.565, 3.239, 3.682], [-6.377, 0.002, 3.682], [-6.377, 3.239, 3.682], [-3.188, 0.002, 3.682], [-3.188, 3.239, 3.682], [-1.587, 2.599, 4.604], [-1.611, 0.638, 4.641], [-11.156, 2.586, 4.59], [-11.168, 0.629, 4.614], [-7.975, 2.584, 4.604], [-7.968, 0.623, 4.634], [-4.784, 2.645, 4.593], [-4.773, 0.699, 4.517], [-4.755, 5.262, 6.253], [-11.163, 5.161, 6.436], [-1.584, 3.231, 6.45], [-11.137, 3.192, 6.438], [-1.628, 5.198, 6.479], [-7.972, 3.208, 6.458], [-7.967, 5.172, 6.497], [-4.776, 3.304, 6.494], [-6.311, 0.669, 7.305], [-9.557, 2.512, 7.379], [-9.589, 0.559, 7.418], [-0.028, 0.617, 7.432], [-3.169, 2.67, 7.426], [-12.706, 2.599, 7.468], [-3.288, 0.646, 7.488], [-6.407, 2.617, 7.461], [-5.117, 5.074, 8.777], [-0.094, 4.584, 9.029], [-9.883, 5.009, 9.439], [-2.603, 0.927, 9.609], [-2.194, 3.585, 9.811], [-6.9, 3.471, 9.85], [-9.164, 2.586, 10.079], [-11.729, 5.225, 10.465], [-4.598, 0.959, 10.515], [-1.337, 2.042, 10.695], [-8.795, 0.802, 10.764], [-12.071, 2.025, 10.849], [-6.826, 0.959, 11.118], [-4.534, 2.964, 11.13], [-11.961, 4.659, 12.54], [-4.234, 0.392, 12.603], [-9.458, 1.453, 12.642], [-1.794, 2.595, 12.636], [-7.099, 3.625, 12.634], [-11.606, 1.493, 13.368], [-12.427, 2.619, 13.38], [-3.958, 2.507, 13.377], [-6.43, 0.468, 13.41], [-4.887, 3.574, 13.405], [-7.336, 1.552, 13.433], [-1.333, 4.674, 13.501], [-9.93, 4.626, 13.581], [-2.21, 0.522, 13.562], [-9.088, 3.554, 13.588], [-5.643, 4.615, 14.933], [-3.091, 1.511, 14.972], [-10.772, 0.456, 14.995], [-8.192, 2.548, 14.993], [-0.502, 3.638, 14.974], [-5.636, 2.018, 14.946], [-3.097, 4.077, 14.979], [-10.772, 3.029, 15.014], [-8.177, 5.164, 15.014], [-0.51, 1.048, 15.001], [-4.817, 3.61, 16.468], [-2.261, 0.513, 16.487], [-9.926, 4.643, 16.502], [-7.346, 1.534, 16.5], [-12.461, 2.599, 16.524], [-6.455, 0.443, 16.481], [-3.927, 2.519, 16.481], [-11.582, 1.493, 16.528], [-9.023, 3.562, 16.499], [-1.365, 4.623, 16.488], [-6.912, 3.575, 17.326], [-4.366, 0.461, 17.311], [-12.025, 4.651, 17.355], [-9.469, 1.501, 17.328], [-1.814, 2.572, 17.336], [-4.367, 3.049, 18.777], [-1.815, 5.182, 18.796], [-9.477, 4.088, 18.787], [-6.907, 0.96, 18.787], [-12.014, 2.069, 18.813], [-6.456, 3.03, 19.622], [-3.95, 5.099, 19.618], [-11.592, 4.111, 19.677], [-9.032, 0.942, 19.585], [-1.331, 2.076, 19.66], [-4.813, 1.008, 19.657], [-2.271, 3.114, 19.638], [-9.91, 2.052, 19.63], [-7.376, 4.091, 19.631], [-12.466, 5.231, 19.664], [-5.591, 2.067, 21.163], [-3.165, 4.043, 21.079], [-10.722, 3.096, 21.18], [-8.241, 5.035, 21.094], [-0.464, 1.18, 21.205], [-5.68, 4.641, 21.201], [-3.024, 1.41, 21.147], [-10.711, 0.492, 21.141], [-8.161, 2.4, 21.106], [-0.599, 3.803, 21.191]]}, "structure_relaxed_in_r2scan": {"lattice_angstrom": [[0.0, 5.194, 0.0], [-12.754, 0.0, 0.0], [1.786, -2.255, 36.471]], "species": ["C", "C", "C", "C", "C", "C", "C", "C", "Sc", "Sc", "Sc", "Sc", "Sc", "C", "C", "Sc", "Sc", "C", "N", "N", "Sc", "Sc", "Sc", "N", "Ga", "Ga", "Ga", "N", "N", "N", "Ga", "N", "Ga", "N", "N", "Ga", "Ga", "N", "Ga", "Ga", "N", "N", "N", "Ga", "Ga", "N", "N", "Ga", "Ga", "Ga", "N", "Ga", "N", "Ga", "N", "Ga", "N", "Ga", "N", "Ga", "N", "Ga", "N", "Ga", "N", "Ga", "N", "Ga", "N", "Ga", "N", "Ga", "N", "Ga", "N", "Ga", "N", "Ga", "N", "Ga", "N", "Ga", "N", "Ga", "N", "Ga", "N", "Ga", "N", "Ga", "N", "Ga", "N", "Ga", "N", "Ga", "N", "Ga", "N", "Ga", "N", "Ga", "N", "Ga", "N", "Ga", "N", "Ga", "N", "Ga", "N", "Ga", "N", "Ga", "Ga", "N", "N", "Ga", "N", "Ga", "N", "N", "Ga", "N", "N", "Ga", "Ga", "N", "Ga", "Sc", "Ga", "Sc", "Sc", "Ga", "Ga", "Ga", "N", "N", "N", "N", "Sc", "Sc", "Sc", "Sc", "Sc", "Sc", "Sc", "Sc", "C", "C", "C", "C", "C", "C", "C", "C", "C", "C", "Co", "Co", "Co", "Co", "Co", "Sc", "Sc", "Sc", "Sc", "Sc", "C", "C", "C", "C", "C", "C", "C", "C", "C", "C", "Sc", "Sc", "Sc", "Sc", "Sc", "Sc", "Sc", "Sc", "Sc", "Sc", "C", "C", "C", "C", "C", "C", "C", "C", "C", "C", "Co", "Co", "Co", "Co", "Co", "Sc", "Sc", "Sc", "Sc", "Sc"], "cartesian_positions_angstrom": [[-6.648, 3.213, -13.802], [-8.547, 0.281, -13.824], [-5.676, 2.104, -13.828], [-1.412, 2.407, -13.725], [-0.545, 1.296, -13.768], [-10.829, 2.973, -13.758], [-11.725, 4.1, -13.7], [-3.593, 4.687, -13.684], [-1.232, 4.564, -13.1], [-5.795, 5.195, -13.155], [-10.744, 0.778, -13.041], [-8.78, 3.44, -12.831], [-3.542, 2.541, -12.482], [-8.244, 0.515, -12.471], [-3.402, 5.142, -12.349], [-12.403, 2.664, -11.87], [-6.522, 2.399, -11.706], [-4.779, 2.9, -10.503], [-1.442, 3.11, -10.383], [-7.994, 3.109, -10.332], [-8.088, 0.052, -10.31], [-4.673, 0.07, -10.288], [-1.552, 0.078, -10.247], [-11.227, 3.297, -10.164], [-11.259, 5.299, -10.226], [-3.131, 2.609, -9.333], [-9.63, 2.622, -9.303], [-6.394, 0.613, -9.205], [-9.693, 0.684, -9.184], [-3.111, 0.636, -9.123], [-6.332, 2.574, -9.135], [-12.755, 0.687, -9.084], [-12.725, 2.628, -9.103], [-3.171, 3.229, -7.433], [-9.564, 3.25, -7.414], [-9.596, 5.21, -7.382], [-6.389, 5.2, -7.369], [-6.373, 3.24, -7.355], [-3.173, 5.189, -7.322], [-12.747, 5.215, -7.297], [-0.006, 3.264, -7.301], [-7.983, 0.642, -6.449], [-4.787, 0.634, -6.438], [-7.995, 2.597, -6.459], [-4.758, 2.589, -6.461], [-11.151, 0.653, -6.4], [-1.601, 0.646, -6.395], [-11.136, 2.604, -6.439], [-1.608, 2.594, -6.433], [-4.785, 0.0, -4.597], [-4.777, 3.235, -4.619], [-1.594, -0.002, -4.576], [-1.601, 3.24, -4.597], [-11.156, 0.001, -4.584], [-11.155, 3.241, -4.598], [-7.975, 0.003, -4.608], [-7.972, 3.238, -4.614], [-6.377, 2.599, -3.682], [-6.377, 0.642, -3.682], [-3.188, 2.599, -3.682], [-3.188, 0.642, -3.682], [0.0, 2.599, -3.682], [0.0, 0.642, -3.682], [-9.565, 2.599, -3.682], [-9.565, 0.642, -3.682], [-3.188, 0.002, -1.841], [-3.188, 3.239, -1.841], [0.0, 0.002, -1.841], [0.0, 3.239, -1.841], [-9.565, 0.002, -1.841], [-9.565, 3.239, -1.841], [-6.377, 0.002, -1.841], [-6.377, 3.239, -1.841], [-4.783, 2.599, -0.92], [-4.783, 0.642, -0.92], [-1.594, 2.599, -0.92], [-1.594, 0.642, -0.92], [-11.16, 2.599, -0.92], [-11.16, 0.642, -0.92], [-7.971, 2.599, -0.92], [-7.971, 0.642, -0.92], [-1.594, 0.002, 0.92], [-1.594, 3.239, 0.92], [-11.16, 0.002, 0.92], [-11.16, 3.239, 0.92], [-7.971, 0.002, 0.92], [-7.971, 3.239, 0.92], [-4.783, 0.002, 0.92], [-4.783, 3.239, 0.92], [-3.188, 2.599, 1.841], [-3.188, 0.642, 1.841], [0.0, 2.599, 1.841], [0.0, 0.642, 1.841], [-9.565, 2.599, 1.841], [-9.565, 0.642, 1.841], [-6.377, 2.599, 1.841], [-6.377, 0.642, 1.841], [0.0, 0.002, 3.682], [0.0, 3.239, 3.682], [-9.565, 0.002, 3.682], [-9.565, 3.239, 3.682], [-6.377, 0.002, 3.682], [-6.377, 3.239, 3.682], [-3.188, 0.002, 3.682], [-3.188, 3.239, 3.682], [-1.586, 2.598, 4.612], [-1.612, 0.639, 4.624], [-11.152, 2.582, 4.607], [-11.167, 0.626, 4.597], [-7.98, 2.582, 4.627], [-7.967, 0.623, 4.614], [-4.786, 2.646, 4.606], [-4.772, 0.7, 4.509], [-4.755, 5.273, 6.261], [-11.155, 5.149, 6.433], [-1.576, 3.231, 6.442], [-11.131, 3.185, 6.436], [-1.63, 5.196, 6.477], [-7.986, 3.205, 6.46], [-7.982, 5.165, 6.493], [-4.773, 3.315, 6.488], [-6.32, 0.681, 7.272], [-9.567, 2.5, 7.452], [-9.59, 0.544, 7.389], [-0.023, 0.609, 7.393], [-3.166, 2.665, 7.412], [-12.693, 2.59, 7.47], [-3.283, 0.661, 7.464], [-6.42, 2.627, 7.467], [-5.183, 5.095, 8.786], [-0.143, 4.606, 9.001], [-9.889, 5.007, 9.449], [-2.641, 0.885, 9.62], [-2.235, 3.578, 9.777], [-6.955, 3.483, 9.866], [-9.25, 2.588, 10.078], [-11.769, 5.243, 10.426], [-4.617, 0.981, 10.527], [-1.401, 2.062, 10.646], [-8.831, 0.82, 10.776], [-12.112, 2.045, 10.688], [-6.873, 0.972, 11.109], [-4.554, 2.965, 11.126], [-11.935, 4.665, 12.498], [-4.221, 0.386, 12.582], [-9.499, 1.494, 12.621], [-1.793, 2.605, 12.6], [-7.137, 3.636, 12.631], [-11.603, 1.495, 13.416], [-12.441, 2.596, 13.388], [-3.948, 2.505, 13.406], [-6.456, 0.452, 13.427], [-4.88, 3.567, 13.411], [-7.349, 1.54, 13.44], [-1.315, 4.659, 13.523], [-9.945, 4.638, 13.599], [-2.198, 0.519, 13.536], [-9.098, 3.559, 13.61], [-5.651, 4.608, 14.938], [-3.09, 1.513, 14.981], [-10.771, 0.466, 15.031], [-8.206, 2.547, 15.026], [-0.52, 3.627, 14.99], [-5.646, 2.011, 14.926], [-3.094, 4.091, 14.963], [-10.784, 3.042, 15.018], [-8.194, 5.168, 15.008], [-0.514, 1.044, 14.989], [-4.823, 3.607, 16.457], [-2.257, 0.519, 16.484], [-9.928, 4.637, 16.525], [-7.354, 1.525, 16.504], [-12.475, 2.594, 16.538], [-6.461, 0.439, 16.48], [-3.94, 2.52, 16.474], [-11.586, 1.506, 16.553], [-9.031, 3.554, 16.517], [-1.366, 4.631, 16.49], [-6.912, 3.578, 17.306], [-4.367, 0.461, 17.283], [-12.025, 4.651, 17.35], [-9.477, 1.493, 17.336], [-1.828, 2.578, 17.312], [-4.366, 3.055, 18.781], [-1.818, 5.18, 18.789], [-9.462, 4.068, 18.805], [-6.917, 0.974, 18.779], [-12.038, 2.077, 18.831], [-6.446, 3.039, 19.612], [-3.932, 5.138, 19.598], [-11.575, 4.126, 19.678], [-9.05, 0.931, 19.606], [-1.362, 2.055, 19.648], [-4.832, 0.996, 19.629], [-2.275, 3.107, 19.63], [-9.943, 2.03, 19.651], [-7.359, 4.106, 19.623], [-12.482, 5.207, 19.663], [-5.592, 2.072, 21.133], [-3.184, 4.036, 21.064], [-10.772, 3.055, 21.174], [-8.221, 5.045, 21.097], [-0.479, 1.166, 21.188], [-5.688, 4.658, 21.185], [-3.005, 1.404, 21.179], [-10.716, 0.459, 21.156], [-8.16, 2.42, 21.099], [-0.632, 3.788, 21.205]]}}], "notes_on_the_results": {"notes": ["the relaxation of cell 1 stopped before it had settled, so those values aren't a fully relaxed interface's", "in 1 of its 3 cells the two crystals have mixed, so the interface isn't abrupt: the barrier there is that of the mixed layer found, and not of the contact's own crystal and face, and the interface energy includes the heat of that reaction, as far as this thin cell and short search let it go", "the search could add or remove atoms at the chemical potentials given, as if from a reservoir, and the interface energy includes what that gained; had the two crystals been their only source, with pure elements left over, the same cells would give 1.91 J/m², or less if those elements reacted in turn"]}, "run_times": ["structure search with the learned potential PET-MAD, 3 runs (208 to 216 atoms): 1,402 to 1,662 s each on 16 vCPUs (AMD EPYC).", "r²SCAN relaxation in our DFT code, 3 runs (208 to 216 atoms): 690 to 1,842 s each on 16 vCPUs (Intel Xeon).", "r²SCAN single point in our DFT code (216 atoms): 3,314 s on 16 vCPUs (Intel Xeon).", "r²SCAN single point in our DFT code, 2 runs (208 to 215 atoms): 278 to 319 s each on 16 vCPUs (AMD EPYC, Intel Xeon)."]}